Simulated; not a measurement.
{"formula": "Na3Bi2SbS6", "space_group": "C2/m", "property": "band gap", "method": {"name": "HSE06, without phonons or spin–orbit coupling, but for the values that name the coupling", "program": "dft", "known_error": "In our tests on 56 compounds of Tl, Pb or Bi, HSE06 without spin–orbit coupling missed the measured gap by 0.5 eV on average, and was usually too wide."}, "notes": ["HSE06's band edges were sought on its k-mesh, at points where the ground state's bands lie at or near their edges, and where its own levels pointed to a narrower gap. So a place that symmetry doesn't fix is usually taken from those bands, and is only rough.", "The change that spin–orbit coupling makes to the gap is from HSE06 made self-consistent with it.", "In our tests on 16 gaps under 4 eV, HSE06 with the coupling was 0.2 eV narrower than measured on average, and it can be 1 eV narrower in an ionic crystal.", "Coordinates of k are in the reciprocal axes of the conventional cell."], "structure": {"cell": {"a": 17.78, "b": 4.017, "c": 8.183, "beta": 104.77}, "sites": [["Na", "2a", 0, 0, 0], ["Na", "4i", 0.3332, 0, 0.6672], ["Bi", "4i", 0.3344, 0, 0.1686], ["Sb", "2c", 0, 0, 0.5], ["S", "4i", 0.1616, 0, 0.5858], ["S", "4i", 0.1683, 0, 0.0771], ["S", "4i", 0.498, 0, 0.2628]], "relaxed_in": "r²SCAN", "starting_structure": "a calculated one from the Alexandria database"}, "values": {"band_gap_eV": 1.64, "gap_type": "indirect", "valence_top_at": "near k = (0.97, 0.22, −0.49)", "conduction_bottom_at": "zone-boundary point k = (1, 0, −0.5)", "least_direct_gap_eV": 1.98, "least_direct_gap_at": "zone-boundary point k = (1, 0, −0.5)", "band_gap_with_spin_orbit_eV": 1.23, "least_direct_gap_with_spin_orbit_eV": 1.55}, "ground_state": {"method": "r²SCAN", "program": "dft", "energy_above_hull_meV_per_atom": 22, "band_gap_eV": 1.34, "band_gap_with_spin_orbit_eV": 0.94, "magnetic_order": "none"}, "run_times": {"this_property": ["HSE06 single point with band energies, 2 runs (12 atoms): 8 s (15 k-points, bands at 2 k-points) and 31 s (80 k-points, bands at 4 k-points) on 16 vCPUs (Intel Xeon).", "HSE06+SOC single point with band energies (12 atoms, 15 k-points, bands at 2 k-points): 45 s on 16 vCPUs (Intel Xeon).", "Together these used 22 vCPU-minutes."]}}